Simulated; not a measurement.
{"formula": "Y2Ir3Si", "space_group": "P6_3/mmc", "property": "relaxed structure and formation energy", "method": {"name": "r²SCAN", "program": "our DFT code", "known_error": "On alloys and other crystals with few anions or none in our tests, it missed measured formation enthalpies by 0.05 eV per atom and volumes by 1.5% on average. Its competing phases and elements may have used any of our builds. Put on one zero, their energies agreed within 0.13 meV per atom in nine of ten, but about one magnetic run in fifty ended in another state."}, "notes": ["A learned potential took the relaxation's first steps, and DFT finished it. No distortion of lower symmetry was looked for, except any that an order of spins or orbitals brings, so the crystal may be unstable against one.", "The values with spin–orbit coupling rest on a further run, with no atom moved. All the others leave it out. In our tests on six compounds, our DFT code and VASP differed by 0.01 eV per atom on average in the coupling's effect on the formation energy.", "The hull is built from a list of measured and predicted phases of these elements, in the same method. Most of those were relaxed by a learned potential and then loosely by DFT, which in a few left the potential's cell as it was.", "In our tests the cohesive energies of 22 transition metals missed by 0.4 eV per atom on average, and a compound carries its elements' errors in proportion.", "The states at the Fermi level are averaged over about 0.1 eV.", "The formation energy is relative to hcp Y (ferromagnetic in r²SCAN, unlike the real metal; the moments lower that metal by about 40 meV per Y atom), fcc Ir and diamond Si."], "caution": "Some of these results are doubtful; see the notes after them.", "values": {"formation_energy_eV_per_atom": -1.0, "energy_above_hull_meV_per_atom": 31, "cohesive_energy_eV_per_atom": 6.71, "band_gap_eV": 0.0, "states_at_fermi_level_per_eV_per_atom": 0.56, "unenhanced_sommerfeld_coefficient_mJ_per_K2_per_mol_of_atoms": 1.31, "density_g_per_cm3": 12.5, "volume_Å3_per_atom": 17.32, "magnetic_order": "none", "formation_energy_with_spin_orbit_eV_per_atom": -0.989, "band_gap_with_spin_orbit_eV": 0.0, "states_at_fermi_level_with_spin_orbit_per_eV_per_atom": 0.59, "dimensions_of_bonding": 3, "is_polar": false, "nearest_neighbours_Å": {"Ir–Si": 2.54, "Y–Ir": 2.93}, "neighbours": {"Y": "9 Ir (3 at 2.93 and 6 at 3.13 Å), 4 Y (1 at 2.95 and 3 at 3.34 Å) and 3 Si at 3.22 Å", "Ir": "2 Si at 2.54 Å, 4 Ir (2 at 2.74 and 2 at 2.78 Å) and 6 Y (2 at 2.93 and 4 at 3.13 Å)", "Si": "6 Ir at 2.54 Å and 6 Y at 3.22 Å [icosahedron]"}, "shortest_distances_of_other_pairs_Å": {"Si–Si": 3.94}, "lowest_mixture_of_other_formulas": [{"formula": "Y3Ir3Si2", "space_group": "Pnma", "share_of_atoms": 0.444, "formation_energy_eV_per_atom": -1.108, "structure_is_from": "Alexandria"}, {"formula": "YIr2", "space_group": "Fd-3m", "share_of_atoms": 0.333, "formation_energy_eV_per_atom": -0.872, "structure_is_from": "the Materials Project"}, {"formula": "YIr2Si", "space_group": "I4_1/amd", "share_of_atoms": 0.222, "formation_energy_eV_per_atom": -1.115, "structure_is_by_analogy": true}], "energy_above_that_mixture_meV_per_atom": 31}, "structure": {"cell": {"a": 5.519, "c": 7.88}, "sites": [["Y", "4f", "1/3", "2/3", 0.0625], ["Ir", "6h", 0.8323, 0.6646, 0.25], ["Si", "2a", 0, 0, 0]], "relaxed_in": "r²SCAN", "before_relaxation": {"source": "a calculated one from the Alexandria database", "space_group": "P6_3/mmc", "cell": {"a": 5.542, "c": 7.957}, "sites": [["Y", "4f", "1/3", "2/3", 0.063], ["Ir", "6h", 0.8319, 0.6638, 0.25], ["Si", "2a", 0, 0, 0]]}}, "notes_on_the_results": {"notes": ["Another structure of this formula, one from Alexandria in space group R-3m, lies 9 meV per atom below the crystal. That structure has a formation energy of −1.009 eV per atom and 17.3 Å³ per atom, and is listed with 6 atoms in its primitive cell. On its own mesh of k-points, that structure's gap is zero in r²SCAN.", "The relaxed crystal is itself among the listed phases, one from Alexandria.", "No lower state came from starting with parallel spins."]}, "run_times": {"relaxation_and_ground_state": ["The learned potential PET-MAD, first guess at the structure, which DFT may not use (12 atoms): 13 s on 4 vCPUs (AMD EPYC).", "Our DFT code, r²SCAN single point, 5 runs (12 atoms): from 9 s (75 k-points, spin-polarised) to 17 s (567 k-points) on 4 vCPUs (AMD EPYC), summing to 64 s.", "Our DFT code, r²SCAN relaxation (12 atoms, 245 k-points, 5 steps): 9 s on 16 vCPUs (AMD EPYC).", "Our DFT code, r²SCAN single point with band energies (12 atoms, 245 k-points, bands at 109 k-points): 9 s on 16 vCPUs (AMD EPYC).", "Our DFT code, r²SCAN single point with density of states (12 atoms, 108 k-points, 864-point k-mesh for the density of states): 19 s on 4 vCPUs (AMD EPYC).", "Our DFT code, r²SCAN+SOC single point with density of states (12 atoms, 108 k-points, 864-point k-mesh for the density of states): 16 s on 16 vCPUs (AMD EPYC).", "Together these used 15 vCPU-minutes."]}}